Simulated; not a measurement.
{"formula": "Sn2TeSe3", "space_group": "Pmn2_1", "property": "plasma frequency and Fermi velocity", "method": {"name": "r²SCAN+rVV10", "program": "The DFT code and BoltzTraP2 26.3.1", "known_error": "In our tests on 28 metals, its plasma frequencies missed the measured ones by 13% in the median and were mostly too high, most of all in the magnets Fe and FeSn, at 1.7 and 2.6 times the measured."}, "notes": ["BoltzTraP2 interpolated the bands from 752 irreducible k-points. The sums over the Fermi surface are at 300 K, without spin–orbit coupling. The plasma frequency is Drude's, unscreened. All electrons are taken to have one mean free path λ, which isn't calculated. Correlations that make electrons heavier are left out."], "caution": "Some of these results are doubtful; see the notes after them.", "structure": {"cell": {"a": 3.911, "b": 6.745, "c": 12.654}, "sites": [["Sn", "2a", 0, 0.0813, -0.001], ["Sn", "2a", 0, 0.4138, 0.5], ["Te", "2a", 0, 0.749, 0.3566], ["Se", "2a", 0, 0.0811, 0.623], ["Se", "2a", 0, 0.4149, 0.1229], ["Se", "2a", 0, 0.751, 0.8773]], "relaxed_in": "r²SCAN+rVV10", "starting_structure": "a calculated one from the Open Quantum Materials Database"}, "values": {"plasma_frequency_eV": 0.29, "rms_fermi_velocity_1e5_m_per_s": 2.18, "resistivity_times_mean_free_path_1e-16_ohm_m2": null, "lowest_plasma_frequency_eV": 0.22, "highest_plasma_frequency_eV": 0.38, "resistivity_times_mean_free_path_along_best_axis_1e-16_ohm_m2": 841, "resistivity_times_mean_free_path_along_worst_axis_1e-16_ohm_m2": null}, "ground_state": {"method": "r²SCAN+rVV10", "program": "dft", "energy_above_hull_meV_per_atom": 30, "magnetic_order": "none"}, "notes_on_the_results": {"notes": ["The plasma frequency is 0.38 eV along a, 0.24 along c and 0.22 along b, with a root mean square of 0.29. On their own k-mesh, these sums have 0.019 states per eV and atom at the Fermi level.", "The resistivity times λ is 841 × 10⁻¹⁶ Ω m² along a, 1900 along c and 2600 along b, with a harmonic mean of 1400. A product of over 999 isn't given as a value, since it is only rough, and the k-mesh's noise can make it far too low.", "In this method it has few carriers, whose number rests on a slight overlap of the bands, so these figures are only rough.", "The remaining notes are on the crystal's structure and ground state.", "The ground state's bands, in r²SCAN+rVV10, touch or overlap only slightly, and that functional can close a real gap."]}, "run_times": {"this_property": ["r²SCAN+rVV10 single point with band energies, 7 runs (12 atoms, 150 k-points): from 23 s (bands at 54 k-points) to 77 s (bands at 752 k-points) on 16 vCPUs, summing to 4.8 min.", "BoltzTraP2, band interpolation and Boltzmann transport, 4 runs (12 atoms): from 4 s (6 bands, 54 irreducible k-points) to 7 s (8 bands, 752 irreducible k-points) on 4 vCPUs (AMD EPYC), summing to 20 s.", "Together these used 79 vCPU-minutes."]}}